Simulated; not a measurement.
{"formula": "Mg6MnS8", "space_group": "Fm-3m", "property": "magnetocrystalline anisotropy and orbital moments", "method": {"name": "r²SCAN with spin–orbit coupling, in the projected form, by second variation", "program": "dft", "known_error": "On insulators with first-row d³ or high-spin d⁵ ions in our tests, it missed the measured anisotropy by up to 0.35 meV per magnetic atom. On eight of those in the DFT code, second variation missed by up to 0.13 meV, which was half of that crystal's measured value, and gave the wrong sign for one with a tiny anisotropy. r²SCAN has no unique form for spins that can tilt. On 60 random magnets with small cells, in the DFT code but with older PAW data and coarser k-meshes, the spin–orbit part in its multicollinear form, which we trust less, differed from the projected form's by a median of 21%, and had the other sign for 6. In the projected form, second variation came within 10% of self-consistent runs for 56 of the 58 of those that had both."}, "notes": ["The anisotropy is for 0 K, and includes the dipolar energy. We haven't tested the orbital moments against measurements.", "An element's sites are numbered as they come in the structure.", "The remaining notes are on the crystal's structure and ground state.", "r²SCAN can choose the wrong magnetic order, or give one to a crystal that really has none."], "caution": "Some of these results are doubtful; see the notes after them.", "structure": {"cell": {"a": 10.321}, "sites": [["Mg", "24d", 0, 0.25, 0.25], ["Mn", "4a", 0, 0, 0], ["S", "8c", 0.25, 0.25, 0.25], ["S", "24e", 0.2322, 0, 0]], "relaxed_in": "r²SCAN", "starting_structure": "a calculated one, made by putting other elements into a structure from the Materials Project or the Crystallography Open Database and relaxing it with the learned potential PET-OMat"}, "values": {"anisotropy_constant_MJ_per_m3": -0.0027, "anisotropy_energy_meV_per_magnetic_atom": -0.0047, "easy_plane_at_right_angles_to": "c", "direction_is_clear_of_the_known_error": false, "orbital_moments_μB": {"spins along c": {"Mn": 0.002}, "spins along a": {"Mn": 0.002}}}, "ground_state": {"method": "r²SCAN", "program": "dft", "energy_above_hull_meV_per_atom": 14, "magnetic_order": "antiferromagnetic"}, "notes_on_the_results": {"notes": ["In the calculated order, spins are opposed in 2/3 of the Mn–Mn pairs at 7.30 Å and in none at 10.32 Å. The real crystal's pattern can be another.", "Spin–orbit coupling is added to the collinear state by second variation. In r²SCAN the spin moments within atomic spheres are Mn ±3.11, S2 ±0.05 μB. Without spin–orbit coupling, and on a rough k-mesh, the gap is about 1.0 eV.", "The spins come out lying in the plane at right angles to c. Along c they cost 0.0047 meV per magnetic atom more, so K = −0.0027 MJ/m³. K is less than semilocal functionals usually miss by in an insulator, so which direction is easier isn't settled. The order has less symmetry than the crystal, and this is for the domain whose spins are reversed by the shortest step along [011] and kept by that along [110].", "In meV per magnetic atom, the energy along a less that along c is made of +0.0005 from spin–orbit coupling in second variation and −0.0052 from the dipolar fields between the atoms (without a sample's shape). Half the change in each element's spin–orbit energy is Mg +0.0001, Mn +0.0034, S −0.0030. That splits what two elements cause together equally between them, and would add up to the first part if second order were exact.", "Orbital moments are means over a site's atoms, projected on orthogonalised (Löwdin) atomic orbitals, in second variation, and positive where parallel to the atom's spin.", "The elements' parts nearly cancel, so second variation may be far off a self-consistent result.", "The dipolar part is summed over the spin density of the run without spin–orbit coupling. It leaves out each atom's field on itself, taking an atom to be all the points that lie nearest to it.", "In its projected form, r²SCAN sees the spin density only along the direction that is being tested, so a tilt of the spins away from that direction has no exchange field.", "The finest k-mesh has 256 points, with a smearing of 0.05 eV. The directions are compared by their free energies at that smearing. The PAW data and the cutoff, of 528 eV, are the defaults of the DFT code.", "The remaining notes are on the crystal's structure and ground state.", "Without a U, the gap in r²SCAN of a compound with moments on an open d shell can be several times too narrow."]}, "run_times": {"this_property": ["r²SCAN single point (30 atoms, 32 k-points, spin-polarised): 10 s on 8 vCPUs (Intel Xeon).", "NumPy and SciPy, dipolar sum over the spin density: 12 s on 8 vCPUs (Intel Xeon).", "r²SCAN single point with force-theorem magnetic anisotropy, continued from the converged state, 2 runs (30 atoms, 32 k-points, spin-polarised): 52 s and 2.0 min (256-point k-mesh for the non-self-consistent bands) on 8 vCPUs (Intel Xeon).", "Together these used 26 vCPU-minutes."]}}